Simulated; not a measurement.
{"formula": "NaCr3O8", "space_group": "C2/m", "property": "electronic permittivity and Born charges", "method": {"name": "HSE06 perturbation theory, with the ions held, on the structure from r²SCAN+U (U = 1 eV on Cr), in its magnetic order and averaged over that order's domains", "program": "dft", "known_error": "In our tests of HSE06 on 15 magnetic insulators, beside four in which it gave no value or didn't finish, the electronic permittivity was typically 6% from the measured one, and no crystal's mean error was much over 10%, except in two compounds of Eu, whose values were 20 and 51% too high."}, "notes": ["The indices and the reflectance, at normal incidence, hold well below the gap and above the vibrations, and the polarisability is by Clausius and Mossotti's relation. A single permittivity is a mean over directions, and the single index and the reflectance follow from the mean electronic permittivity. The principal indices are listed lowest first, and the birefringence is their spread.", "Tensors have x along a and y in the plane of a and b, and a Born tensor is that of the atom at its site's listed position, with a row for each direction of the field. An element's sites are numbered in the structure's order.", "The structure's stability wasn't tested in HSE06.", "The remaining notes are on the crystal's structure and ground state.", "In our tests on oxides, the gap in r²SCAN with a U missed measured ones by 0.5 eV on average, and was about as often too wide as too narrow.", "r²SCAN+U can choose the wrong magnetic order, or give one to a crystal that really has none."], "values": {"electronic_permittivity": 3.9, "refractive_index": 1.97, "principal_refractive_indices": [1.835, 1.992, 2.086], "birefringence": 0.251, "reflectance_below_the_gap": 0.107, "electronic_polarisability_Å3_per_formula_unit": 18.4, "electronic_permittivity_tensor": [[3.97, 0, -0.02], [0, 4.35, 0], [-0.02, 0, 3.37]], "born_charges_e": [{"site": "Na", "mean": 1.27, "tensor": [[1.17, 0, -0.31], [0, 1.29, 0], [0.28, 0, 1.35]]}, {"site": "Cr1", "mean": 4.06, "tensor": [[4.23, 0, 1.5], [0, 5.18, 0], [-0.68, 0, 2.76]]}, {"site": "Cr2", "mean": 3.83, "tensor": [[3.82, 0, -0.56], [0, 4.4, 0], [0.33, 0, 3.28]]}, {"site": "O1", "mean": -1.55, "tensor": [[-2.83, 0, 1.55], [0, -0.52, 0], [1.27, 0, -1.32]]}, {"site": "O2", "mean": -1.15, "tensor": [[-0.77, 0, -0.57], [0, -0.43, 0], [-1.01, 0, -2.25]]}, {"site": "O3", "mean": -1.9, "tensor": [[-1.46, -1.5, -0.5], [-1.46, -3.35, -0.84], [-0.2, -0.59, -0.89]]}]}, "structure": {"cell": {"a": 8.458, "b": 5.468, "c": 6.801, "beta": 89.5}, "sites": [["Na", "2a", 0, 0, 0], ["Cr", "2c", 0, 0, 0.5], ["Cr", "4i", 0.3608, 0, 0.274], ["O", "4i", 0.2263, 0, 0.4481], ["O", "4i", 0.2811, 0, 0.0637], ["O", "8j", 0.0274, 0.2478, 0.7061]], "relaxed_in": "r²SCAN+U (U = 1 eV on Cr)", "starting_structure": "a calculated one from the Materials Project"}, "ground_state": {"method": "r²SCAN+U", "program": "dft", "energy_above_hull_meV_per_atom": 0, "magnetic_order": "antiferromagnetic"}, "run_times": {"this_property": ["HSE06 single point (24 atoms, 16 k-points, spin-polarised): 37 s on 16 vCPUs (AMD EPYC).", "HSE06 DFPT permittivity and Born charges with their ground state (24 atoms, 16 k-points, further k-points of its own for the field's response, spin-polarised): 5.2 min on 32 vCPUs (AMD EPYC).", "Together these used 2.9 vCPU-hours."]}}